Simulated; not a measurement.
{"formula": "YSc3(BO3)4", "space_group": "R32", "property": "Seebeck coefficient against doping and temperature", "of": {"carriers": "electrons"}, "method": {"name": "Boltzmann equation at a constant relaxation time, on HSE06's bands with spin–orbit coupling, as our own script fitted them to its levels and r²SCAN's", "program": "The DFT code and BoltzTraP2 26.3.1", "known_error": "In our only tests with gaps over 1 eV in r²SCAN, on three oxides and TiCoSb, whose gaps reach 2.2 eV, it fell short of all 14 measured coefficients, typically by a third."}, "notes": ["BoltzTraP2 interpolated the bands from 85 k-points that symmetry leaves distinct, and misses further points near the edges by about 2 meV.", "Each mass is that of one parabolic band with as many electrons and the same conductivity or Seebeck coefficient.", "The values without an axis are for grains of all orientations side by side.", "While one sign of carrier conducts, the coefficient depends on how the relaxation time changes with energy, and not on its length. The second set of values has scattering in proportion to the density of states, which in doped crystals missed measurements by more, nearly always falling short, and sometimes had the wrong sign.", "Doping only moves the Fermi level in the static crystal's bands, which is crude at 10²¹ per cm³. Phonon drag and polarons are left out, and whether the crystal can be so doped or so heated isn't calculated.", "The remaining notes are on the crystal's structure and ground state.", "The gap in r²SCAN is typically 20 to 30% too narrow, by our tests."], "caution": "Some of these results are doubtful; see the notes after them.", "values": {"net_doping_per_cm3": [1e+18, 1e+19, 1e+20, 1e+21], "seebeck_coefficient_microvolt_per_K": {"300 K": [-780, -582, -384, -186], "600 K": [-818, -620, -421, -220], "900 K": [-837, -639, -440, -239]}, "seebeck_coefficient_with_scattering_by_density_of_states_microvolt_per_K": {"300 K": [-773, -574, -377, -185], "600 K": [-811, -613, -414, -212], "900 K": [-827, -629, -430, -228]}, "seebeck_coefficient_by_axis_microvolt_per_K": {"a": {"300 K": [-791, -592, -394, -194], "600 K": [-824, -626, -427, -225], "900 K": [-842, -644, -445, -244]}, "c": {"300 K": [-774, -576, -378, -180], "600 K": [-814, -616, -417, -216], "900 K": [-834, -635, -436, -236]}}, "conductivity_over_relaxation_time_1e18_per_ohm_m_s": {"300 K": [0.0047, 0.047, 0.47, 4.7], "600 K": [0.0042, 0.042, 0.42, 4.1], "900 K": [0.0034, 0.034, 0.34, 3.2]}, "conductivity_over_relaxation_time_by_axis_1e18_per_ohm_m_s": {"a": {"300 K": [0.0027, 0.027, 0.27, 2.7], "600 K": [0.0025, 0.025, 0.25, 2.5], "900 K": [0.0021, 0.021, 0.21, 2.0]}, "c": {"300 K": [0.0088, 0.088, 0.88, 8.5], "600 K": [0.0075, 0.075, 0.74, 7.2], "900 K": [0.006, 0.06, 0.59, 5.7]}}, "fermi_level_above_the_conduction_band_bottom_eV": {"300 K": [-0.18, -0.12, -0.06, 0.01], "600 K": [-0.4, -0.28, -0.16, -0.03], "900 K": [-0.63, -0.45, -0.27, -0.09]}, "conductivity_mass_in_electron_masses": {"300 K": [6.0, 6.0, 6.0, 6.1], "600 K": [6.8, 6.8, 6.8, 7.0], "900 K": [8.3, 8.3, 8.3, 8.7]}, "seebeck_mass_in_electron_masses": {"300 K": [9.2, 9.2, 9.2, 8.5], "600 K": [6.2, 6.2, 6.1, 5.7], "900 K": [4.8, 4.8, 4.7, 4.5]}, "highest_power_factor_over_relaxation_time_1e10_W_per_m_K2_s": {"300 K": 16, "600 K": 20, "900 K": 19}, "doping_at_that_power_factor_per_cm3": {"300 K": 1e+21, "600 K": 1e+21, "900 K": 1e+21}, "seebeck_coefficient_at_that_power_factor_microvolt_per_K": {"300 K": -186, "600 K": -220, "900 K": -239}, "gap_of_these_bands_eV": 6.57}, "structure": {"cell": {"a": 9.745, "c": 7.873}, "sites": [["Y", "3a", 0, 0, 0], ["Sc", "9d", 0.5451, 0, 0], ["B", "3b", 0, 0, 0.5], ["B", "9e", 0.4544, 0, 0.5], ["O", "9e", 0.5948, 0, 0.5], ["O", "9e", 0.8593, 0, 0.5], ["O", "18f", 0.0166, 0.2054, 0.1755]], "relaxed_in": "r²SCAN", "starting_structure": "a calculated one from the Alexandria database"}, "ground_state": {"method": "r²SCAN", "program": "dft", "energy_above_hull_meV_per_atom": 18, "magnetic_order": "none"}, "notes_on_the_results": {"notes": ["The electrons are so heavy that they may hop rather than move in bands, which the calculation assumes.", "The bands are r²SCAN's, corrected by a fit to HSE06's own levels at 36 k-points. Near the edges the fit misses a point that is left out of it by about 4 meV, on average.", "The bands have a gap of 6.57 eV, against a gap of 5.13 eV in r²SCAN with spin–orbit coupling.", "Within 0.3 eV of their bottom, the conduction bands have minima at the zone-boundary point k = (0.5, 0.5, 0) (one valley) and at a point near k = (0.01, 0, 0.89) (2 valleys, 0.07 eV higher). Here k is in the reciprocal axes of the conventional cell. Valleys with a barrier of under 15 meV between them count as one.", "The highest power factor is sought among the dopings of 10¹⁷ to 10²¹ per cm³ that give the coefficient the carriers' own sign, and leave the Fermi level within 0.5 eV of the gap. At 300, 600 and 900 K it is still rising at one of those limits."]}, "run_times": {"this_property": ["r²SCAN+SOC single point with band energies, 4 runs (20 atoms, 54 k-points): from 17 s (bands at 6 k-points) to 45 s (bands at 54 k-points) on 16 vCPUs (Intel Xeon), summing to 2.1 min.", "Gaussian-process model of a hybrid's correction to the bands, 3 runs: 1 to 2 s each on 4 vCPUs (AMD EPYC), summing to 5 s.", "HSE06+SOC single point with band energies, 2 runs (20 atoms, 3×3×3 k-mesh, light settings): 7.3 min (bands at 12 k-points) and 9.7 min (bands at 18 k-points) on 16 vCPUs (Intel Xeon).", "BoltzTraP2, band interpolation and Boltzmann transport (20 atoms, 40 bands, 85 irreducible k-points): 11 s on 4 vCPUs (AMD EPYC).", "BoltzTraP2, band interpolation and search for valleys (20 atoms, 40 bands, 85 irreducible k-points): 3 s on 4 vCPUs (AMD EPYC).", "Together these used 5.1 vCPU-hours."]}}